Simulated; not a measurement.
{"formula": "Ac2IrO6", "space_group": "P2_1/c", "property": "refractive index and optical absorption", "method": {"name": "r²SCAN by independent particles, moved to HSE06's gap, without excitons, local fields, phonons or spin–orbit coupling", "program": "dft", "known_error": "We have no test on magnets, and in our tests on 54 other crystals with direct gaps over 1.2 eV, it missed the refractive index measured below the gap by 3% on average."}, "notes": ["Spin–orbit coupling, which is left out, may change the gap and this spectrum.", "The onsets share the error of HSE06's gap. In our one test on a magnet of a 4d or 5d metal HSE06's gap was about 2 eV wider than the measured one, and in 44 magnetic insulators of 3d metals it missed by 0.7 eV on average.", "Coordinates of k are in the reciprocal axes of the conventional cell.", "The remaining notes are on the crystal's structure and ground state.", "With spin–orbit coupling a gap in r²SCAN is usually too narrow, so it needn't be nearer the real one than the gap without.", "The magnetic orders were compared without spin–orbit coupling, which is strong on Ir, and can change which is lowest.", "r²SCAN can choose the wrong magnetic order, or give one to a crystal that really has none."], "caution": "Some of these results are doubtful; see the notes after them.", "structure": {"cell": {"a": 5.575, "b": 6.498, "c": 9.283, "beta": 122.28}, "sites": [["Ac", "4e", 0.2792, 0.0904, 0.7446], ["Ir", "2a", 0, 0, 0], ["O", "4e", 0.1254, 0.0427, 0.235], ["O", "4e", 0.1975, 0.7376, 0.0596], ["O", "4e", 0.3353, 0.1456, 0.0416]], "relaxed_in": "r²SCAN", "starting_structure": "a calculated one from the Alexandria database"}, "values": {"refractive_index_at_long_wavelengths": 2.35, "electronic_permittivity": 5.5, "refractive_index_at_589_nm": 2.86, "refractive_index_at_589_nm_by_polarisation": {"at 26° from c": 2.64, "along b": 2.84, "at 59° from a": 3.08}, "birefringence_at_long_wavelengths": 0.099, "birefringence_at_589_nm": 0.44, "abbe_number": null, "onset_of_direct_absorption_at_1_per_μm_eV": 2.14, "onset_above_band_gap_eV": 0.15, "onset_of_direct_absorption_at_10_per_μm_eV": 2.25, "direct_absorption_at_589_nm_per_μm": 0.67, "efficiency_of_an_ideal_solar_cell_0.5_μm_thick_by_direct_absorption_percent": 18.8}, "ground_state": {"method": "r²SCAN", "program": "dft", "energy_above_hull_meV_per_atom": 0, "magnetic_order": "antiferromagnetic"}, "notes_on_the_results": {"notes": ["Every transition is moved up by 1.16 eV, which makes the least direct gap 2.04 eV, as in HSE06. The band gap in HSE06 is 1.99 eV, and without phonons nothing is absorbed between the two.", "The transition across r²SCAN's least direct gap, at the zone-boundary point k = (0, 0, 0.5), is weak: its Kane energy 2|p|²/m is 0.02 eV, as a mean over polarisations. No transition at that point up to 3.0 eV higher has a mean Kane energy of 1 eV.", "Some polarisation reaches 1 per μm at 2.07 eV, and at 2.20 eV all of them do, a spread of 0.14 eV. The first polarisation lies at 53° from a and the last at 26° from c, 85° apart.", "Up to 9 eV, the mean ε₂, smoothed by 0.1 eV, has peaks of 4.5 at 2.4 eV, 7.1 at 3.6 eV, 1.2 at 5.4 eV and 4.7 at 7.5 eV.", "Light of 589 nm lies above the direct gap, so the index there is the real part of a complex one, which we haven't tested and which can change fast with the wavelength. The mean index doesn't rise from 656 nm to 486, where it is 2.63 and 2.06, so it has no Abbe number.", "Sunlight (AM1.5G) offers 14.8 mA/cm² above the band gap of 1.99 eV, of which a film 500 nm thick on a mirror, with no reflection at its front, absorbs 12.1 by direct transitions. With only the radiative loss of a perfect absorber with that gap, a film's efficiency would be 18.8%. That is as uncertain as the absorption near the edge.", "The shift exceeds the gap that it corrects, so the strength of the absorption near the edge is uncertain. Where that absorption is strong, the index is uncertain too, even at long wavelengths. In a magnet one shift for all transitions is crude, and those within an ion's own shell, which colour many such crystals, are missing. If p, d or f levels of Ir form a band edge, spin–orbit coupling mixes them, which can brighten a weak or forbidden transition, though not one that parity forbids, and can shrink the spread between polarisations.", "The remaining notes are on the crystal's structure and ground state.", "Without a U, the gap in r²SCAN of a compound with moments on an open d shell can be several times too narrow."]}, "run_times": {"this_property": ["HSE06 single point with band energies (18 atoms, 24 k-points, bands at 6 k-points, spin-polarised): 73 s on 32 vCPUs (Intel Xeon).", "r²SCAN single point with independent-particle optics, 2 runs (18 atoms, 140 k-points, spin-polarised): 89 s (1 k-point for the optics, 83 empty bands) and 41 min (117 empty bands, k·p interpolation between the k-points) on 16 vCPUs (Intel Xeon).", "Together these used 12 vCPU-hours."]}}